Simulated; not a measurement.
{"series": "Ions by the loss of X from Ni(acac)X, in the gas", "what_changes": "the ligand X", "about": "These values are gathered from the members' own records, and the series may have further members that aren't given here. A pair of members is compared in the methods that have both. The methods disagree on it if two put it in opposite orders, each by more than any stated margin, and it's otherwise too close to tell if one is within that margin. Signs are counted likewise. A percentage is null where the mean size is within the margin. Agreement between methods doesn't show that they're right.", "quantities": [{"quantity": "the threshold at 0 K of dissociative attachment, with the electron on what is lost, in eV", "methods_and_checks": ["A threshold is the least energy that an electron has to bring for the parts at rest, with no barrier or resonance calculated, and a negative one means that the step gives out energy. Single points in PySCF, in a triple-zeta basis with diffuse functions (quadruple zeta for CCSD(T)), on ωB97X-D3(BJ) structures, with a shared spin–orbit shift and, unless the value is vertical, zero-point energy. A member may never have been made. Each ion has the lowest form that any start reached. Other isomers weren't searched for, and may lie lower. Thresholds of attachment aren't checked against measurements."], "members": [{"member": "e⁻ + NiH(acac) → Ni(acac) + H⁻ (X = H)", "ωB97M-V": 1.61, "PBE0-D3(BJ)": 1.75, "r²SCAN-D4": 1.85, "B2GP-PLYP-D3(BJ)": 1.28}, {"member": "e⁻ + NiF(acac) → Ni(acac) + F⁻ (X = F)", "ωB97M-V": 1.3, "PBE0-D3(BJ)": 1.38, "r²SCAN-D4": 1.51, "B2GP-PLYP-D3(BJ)": 0.82}, {"member": "e⁻ + Ni(OH)(acac) → Ni(acac) + OH⁻ (X = OH, hydroxo)", "ωB97M-V": 1.83, "PBE0-D3(BJ)": 1.94, "r²SCAN-D4": 2.08, "B2GP-PLYP-D3(BJ)": 1.33}, {"member": "e⁻ + Ni(acac)2 → Ni(acac) + acac⁻ (X = acac, acetylacetonato)", "note": "The methods disagree on the spin of Ni(acac)2: the triplet is lower in B2GP-PLYP-D3(BJ), by up to 0.16 eV. The relaxed Ni(acac)2 is taken as the singlet in every method. In ωB97M-V, Ni(acac)2 is a mixture of spins (⟨S²⟩ is 0.26, against 0.00 for a pure singlet), and no energy is corrected for that.", "ωB97M-V": 1.03, "PBE0-D3(BJ)": 1.05, "r²SCAN-D4": 1.4, "B2GP-PLYP-D3(BJ)": 0.44}], "agreement": {"margin": 0.05, "all methods": {"on_each_member's_sign": {"agree": 4, "disagree": 0}, "on_each_pair's_order": {"agree": 5, "disagree": 0, "too_close_to_tell": 1}}, "PBE0-D3(BJ) against ωB97M-V": {"on_each_member's_sign": {"agree": 4, "disagree": 0}, "on_each_pair's_order": {"agree": 6, "disagree": 0}, "mean_difference": 0.0875, "mean_absolute_difference_as_percent_of_the_mean_size": 6.1, "mean_absolute_difference_in_changes_between_members_as_percent_of_their_mean_size": 14.4}, "r²SCAN-D4 against ωB97M-V": {"on_each_member's_sign": {"agree": 4, "disagree": 0}, "on_each_pair's_order": {"agree": 6, "disagree": 0}, "mean_difference": 0.267, "mean_absolute_difference_as_percent_of_the_mean_size": 18.5, "mean_absolute_difference_in_changes_between_members_as_percent_of_their_mean_size": 18.1}, "B2GP-PLYP-D3(BJ) against ωB97M-V": {"on_each_member's_sign": {"agree": 4, "disagree": 0}, "on_each_pair's_order": {"agree": 5, "disagree": 0, "too_close_to_tell": 1}, "mean_difference": -0.475, "mean_absolute_difference_as_percent_of_the_mean_size": 32.9, "mean_absolute_difference_in_changes_between_members_as_percent_of_their_mean_size": 29.5}}}, {"quantity": "the threshold at 0 K of dissociative ionisation, in eV", "methods_and_checks": ["A threshold is the least energy that an electron has to bring for the parts at rest, with no barrier or resonance calculated, and a negative one means that the step gives out energy. Single points in PySCF, in a triple-zeta basis with diffuse functions (quadruple zeta for CCSD(T)), on ωB97X-D3(BJ) structures, with a shared spin–orbit shift and, unless the value is vertical, zero-point energy. A member may never have been made. Each ion has the lowest form that any start reached. Other isomers weren't searched for, and may lie lower. The check that follows covers only the members that are marked as within it. On 16 measured thresholds of dissociative ionisation (of halomethanes, three hydrides and three carbonyls), ωB97M-V is off by a mean of 0.25 eV (2.1%), which passes the limit of 3% that was set beforehand, as do its trends."], "members": [{"member": "e⁻ + NiH(acac) → Ni(acac)⁺ + H + 2 e⁻ (X = H)", "ωB97M-V": 9.61, "PBE0-D3(BJ)": 9.47, "r²SCAN-D4": 9.63, "B2GP-PLYP-D3(BJ)": 9.5}, {"member": "e⁻ + NiF(acac) → Ni(acac)⁺ + F + 2 e⁻ (X = F)", "ωB97M-V": 11.87, "PBE0-D3(BJ)": 11.73, "r²SCAN-D4": 11.89, "B2GP-PLYP-D3(BJ)": 11.89}, {"member": "e⁻ + Ni(OH)(acac) → Ni(acac)⁺ + OH + 2 e⁻ (X = OH, hydroxo)", "ωB97M-V": 10.78, "PBE0-D3(BJ)": 10.65, "r²SCAN-D4": 10.8, "B2GP-PLYP-D3(BJ)": 10.78}, {"member": "e⁻ + Ni(acac)2 → Ni(acac)⁺ + acac + 2 e⁻ (X = acac, acetylacetonato)", "note": "The methods disagree on the spin of Ni(acac)2: the triplet is lower in B2GP-PLYP-D3(BJ), by up to 0.16 eV. The relaxed Ni(acac)2 is taken as the singlet in every method. In ωB97M-V, Ni(acac)2 is a mixture of spins (⟨S²⟩ is 0.26, against 0.00 for a pure singlet), and no energy is corrected for that.", "ωB97M-V": 10.98, "PBE0-D3(BJ)": 10.87, "r²SCAN-D4": 11.21, "B2GP-PLYP-D3(BJ)": 10.96}], "agreement": {"margin": 0.05, "all methods": {"on_each_member's_sign": {"agree": 4, "disagree": 0}, "on_each_pair's_order": {"agree": 6, "disagree": 0}}, "PBE0-D3(BJ) against ωB97M-V": {"on_each_member's_sign": {"agree": 4, "disagree": 0}, "on_each_pair's_order": {"agree": 6, "disagree": 0}, "mean_difference": -0.13, "mean_absolute_difference_as_percent_of_the_mean_size": 1.2, "mean_absolute_difference_in_changes_between_members_as_percent_of_their_mean_size": 1.4}, "r²SCAN-D4 against ωB97M-V": {"on_each_member's_sign": {"agree": 4, "disagree": 0}, "on_each_pair's_order": {"agree": 6, "disagree": 0}, "mean_difference": 0.0725, "mean_absolute_difference_as_percent_of_the_mean_size": 0.7, "mean_absolute_difference_in_changes_between_members_as_percent_of_their_mean_size": 9.0}, "B2GP-PLYP-D3(BJ) against ωB97M-V": {"on_each_member's_sign": {"agree": 4, "disagree": 0}, "on_each_pair's_order": {"agree": 6, "disagree": 0}, "mean_difference": -0.0275, "mean_absolute_difference_as_percent_of_the_mean_size": 0.3, "mean_absolute_difference_in_changes_between_members_as_percent_of_their_mean_size": 5.9}}}, {"quantity": "the threshold at 0 K of dissociative attachment, with the electron on what remains, in eV", "methods_and_checks": ["A threshold is the least energy that an electron has to bring for the parts at rest, with no barrier or resonance calculated, and a negative one means that the step gives out energy. Single points in PySCF, in a triple-zeta basis with diffuse functions (quadruple zeta for CCSD(T)), on ωB97X-D3(BJ) structures, with a shared spin–orbit shift and, unless the value is vertical, zero-point energy. A member may never have been made. Each ion has the lowest form that any start reached. Other isomers weren't searched for, and may lie lower. Thresholds of attachment aren't checked against measurements."], "members": [{"member": "e⁻ + NiH(acac) → Ni(acac)⁻ + H (X = H)", "ωB97M-V": 2.14, "PBE0-D3(BJ)": 1.97, "r²SCAN-D4": 2.02, "B2GP-PLYP-D3(BJ)": 1.53}, {"member": "e⁻ + NiF(acac) → Ni(acac)⁻ + F (X = F)", "ωB97M-V": 4.41, "PBE0-D3(BJ)": 4.23, "r²SCAN-D4": 4.29, "B2GP-PLYP-D3(BJ)": 3.92}, {"member": "e⁻ + Ni(OH)(acac) → Ni(acac)⁻ + OH (X = OH, hydroxo)", "ωB97M-V": 3.31, "PBE0-D3(BJ)": 3.15, "r²SCAN-D4": 3.19, "B2GP-PLYP-D3(BJ)": 2.81}, {"member": "e⁻ + Ni(acac)2 → Ni(acac)⁻ + acac (X = acac, acetylacetonato)", "note": "The methods disagree on the spin of Ni(acac)2: the triplet is lower in B2GP-PLYP-D3(BJ), by up to 0.16 eV. The relaxed Ni(acac)2 is taken as the singlet in every method. In ωB97M-V, Ni(acac)2 is a mixture of spins (⟨S²⟩ is 0.26, against 0.00 for a pure singlet), and no energy is corrected for that.", "ωB97M-V": 3.51, "PBE0-D3(BJ)": 3.38, "r²SCAN-D4": 3.6, "B2GP-PLYP-D3(BJ)": 2.98}], "agreement": {"margin": 0.05, "all methods": {"on_each_member's_sign": {"agree": 4, "disagree": 0}, "on_each_pair's_order": {"agree": 6, "disagree": 0}}, "PBE0-D3(BJ) against ωB97M-V": {"on_each_member's_sign": {"agree": 4, "disagree": 0}, "on_each_pair's_order": {"agree": 6, "disagree": 0}, "mean_difference": -0.16, "mean_absolute_difference_as_percent_of_the_mean_size": 4.8, "mean_absolute_difference_in_changes_between_members_as_percent_of_their_mean_size": 2.3}, "r²SCAN-D4 against ωB97M-V": {"on_each_member's_sign": {"agree": 4, "disagree": 0}, "on_each_pair's_order": {"agree": 6, "disagree": 0}, "mean_difference": -0.0675, "mean_absolute_difference_as_percent_of_the_mean_size": 3.4, "mean_absolute_difference_in_changes_between_members_as_percent_of_their_mean_size": 9.0}, "B2GP-PLYP-D3(BJ) against ωB97M-V": {"on_each_member's_sign": {"agree": 4, "disagree": 0}, "on_each_pair's_order": {"agree": 6, "disagree": 0}, "mean_difference": -0.532, "mean_absolute_difference_as_percent_of_the_mean_size": 15.9, "mean_absolute_difference_in_changes_between_members_as_percent_of_their_mean_size": 5.6}}}]}